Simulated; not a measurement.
{"formula": "Sc3GaAl2", "space_group": "P4/mmm", "property": "electric field gradients and quadrupole couplings", "method": {"name": "r²SCAN", "program": "dft", "known_error": "In our tests on 74 crystals, 83 quadrupole couplings of various elements lay typically 10% from the measured ones, and within 25% four times in five, though small ones can be far off."}, "notes": ["The gradients are for atoms at rest. Vzz is the tensor's principal value of largest size. A coupling is the size of eQVzz/h, for the isotope's tabulated quadrupole moment Q (Stone, IAEA, INDC(NDS)-0833, 2021). A site's number counts its element's sites in the structure's order."], "caution": "Some of these results are doubtful; see the notes after them.", "values": {"sites": {"Sc1": {"Vzz_1e21_V_per_m2": 0.12, "asymmetry": 0.0, "isotope": "45Sc", "quadrupole_coupling_size_MHz": 0.664, "highest_NQR_line_MHz": 0.142}, "Sc2": {"Vzz_1e21_V_per_m2": -0.07, "asymmetry": 0.0, "isotope": "45Sc", "quadrupole_coupling_size_MHz": 0.376, "highest_NQR_line_MHz": 0.08}, "Ga": {"Vzz_1e21_V_per_m2": -0.36, "asymmetry": 0.0, "isotope": "69Ga", "quadrupole_coupling_size_MHz": 1.51, "highest_NQR_line_MHz": 0.754}, "Al": {"Vzz_1e21_V_per_m2": 0.07, "asymmetry": 0.0, "Vzz_axis": "along c", "isotope": "27Al", "quadrupole_coupling_size_MHz": 0.255, "highest_NQR_line_MHz": 0.077}}}, "structure": {"cell": {"a": 3.357, "c": 10.093}, "sites": [["Sc", "1a", 0, 0, 0], ["Sc", "2g", 0, 0, 0.3371], ["Ga", "1d", 0.5, 0.5, 0.5], ["Al", "2h", 0.5, 0.5, 0.1671]], "relaxed_in": "r²SCAN", "starting_structure": "a calculated one from the Alexandria database"}, "ground_state": {"method": "r²SCAN", "program": "dft", "energy_above_hull_meV_per_atom": 39, "magnetic_order": "none"}, "notes_on_the_results": {"notes": ["By Löwdin's projections, Al's p orbital along the axis of Vzz holds 0.82 electrons, and the two across it 0.83 each on average. These counts move charge from anions to cations, so they compare only between sites with like neighbours, and to about 0.03 electron. In our tests an imbalance of under 0.2 electron followed the gradient poorly.", "At Sc1, Sc2 and Ga, a coarser mesh of k-points may change the gradient by up to a quarter, or by 0.04 × 10²¹ V/m² where it is small."]}, "run_times": {"this_property": ["r²SCAN single point with electric field gradients (6 atoms, 3,468 k-points): 9 s on 16 vCPUs (AMD EPYC).", "r²SCAN single point with electric field gradients (6 atoms, 1,600 k-points): 15 s on 4 vCPUs (AMD EPYC).", "r²SCAN single point (6 atoms, 768 k-points): 11 s on 4 vCPUs (AMD EPYC).", "Together these used 4.1 vCPU-minutes."]}}